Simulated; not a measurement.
{"fragment": "Mo(OH)Cl4", "formula": "MoHOCl4", "face": "Mo₃Si(110)", "about": "Part of a network of reactions for the thermal atomic layer deposition of Mo3Si on itself. The slab was cut from the crystal at rev-vdW-DF2's lattice (a = 4.891 Å), and is 6.7 Å thick, with its lowest 44% of atoms held and Si outermost. In rev-vdW-DF2 it had the lowest surface energy of 15 endings of 5 low-index faces that aren't polar, each in its smallest cell, at chemical potentials midway between those of the film's equilibria with its two neighbouring solids. In rev-vdW-DF2's tests of this slab with Cl, CO and an adatom, a finer k-mesh than the energies' moved an energy of adsorption by up to 0.008 eV (0.5%), a wider cell (where the site was the same) by 0.005 eV (0.3%), and more held layers by 0.05 eV (3.1%), where the percentages are of those energies' mean size.", "method": "Plane-wave PAW DFT. rev-vdW-DF2 made the structures and vibrations, from starts that learned potentials proposed, and r²SCAN+rVV10, optB88-vdW and RPBE are single points on those structures. optB88-vdW is close kin to rev-vdW-DF2, so their agreement shows little, and RPBE has no dispersion, so it binds large fragments too weakly. A star marks what is adsorbed. Each fragment is alone in its cell on a clean face, where a film that grows is crowded and rough. Energies are electronic, with no zero-point energy unless they say so. The slab is Mo48Si24, with its lowest 32 atoms held, in a cell of 1.35 nm² by 25 Å, with a dipole correction. Its k-mesh is 2×2 shifted for structures and 3×3 shifted for energies, which are extrapolated from a Gaussian smearing of 0.2 eV. Each energy had a search for lower electronic states. rev-vdW-DF2's also tested for a magnet, and the other methods have spin only where it found one. Free molecules and solids were relaxed in rev-vdW-DF2 too, in cells and meshes of their own, and each method has one cutoff for them and the slab. Atoms count as bonded within 1.22 times the sum of their covalent radii plus 0.1 Å, and hollows of different stacking aren't told apart. Wavenumbers are with the slab held still, so by the reduced mass the stretch of a bond to one of its atoms is too low, by up to about half where that atom is much the lighter.", "search": "The learned potential PET-MAD relaxed 112 starts, which were made by docking it at random sites. It then tried 96 changes to the lowest. Another learned potential relaxed 144 more starts. DFT relaxed 5 of the proposed structures.", "known_errors": ["Against 9 binding energies of H, O and small molecules on Ru, Rh and Ir, derived from measurements, the mean absolute error was 0.33 eV (29% of the mean size) in rev-vdW-DF2, 0.49 (43%) in r²SCAN+rVV10, 0.33 (29%) in optB88-vdW and 0.29 (25%) in RPBE. In rev-vdW-DF2, all of them were too strong. RPBE's error is mostly that of NH₃ and two alkanes, which it binds too weakly or not at all. In rev-vdW-DF2, 7 differences between them of over 0.2 eV (0.61 on average) were 25% off, and 100% had the right sign. So rev-vdW-DF2 missed our pass mark (0.2 eV and 25%, with differences under 50% off and 85% right in sign). Trends between faces are barely tested. No measured case had a halogen, a precursor or a large ligand, or was on Mo or a compound.", "In all 26 whole reactions that were checked against tabulated enthalpies (of metal halides, carbonyls and RuO₄), all four methods put the way from the gaseous precursor to the film too far uphill, by a mean 1.6 to 1.9 eV a molecule (47% to 57% of the mean size). Their spread doesn't show this error, and how it's shared among the steps is unknown.", "A random 75 early fragments were searched again, about three times as hard and from another seed. In rev-vdW-DF2 that found a state over 0.1 eV lower (3% of a mean formation energy) in 6 of them, by at most 0.8 eV. The larger ones among them had had about 50 to 65 starts on PET-MAD, where later ones have 112."], "first_starts_that_became_something_else_on_PET-MAD": {"Mo(OH)Cl3* + Cl*": 12, "Mo(OH)Cl2* + 2 Cl*": 4, "MoCl4* + OH*": 1, "Mo(OH)Cl* + 3 Cl*": 1}, "formation_energy_eV": {"reaction": "Mo(solid) + 4 HCl(g) + H2O(g) → Mo(OH)Cl4* + 2.5 H2(g)", "rev-vdW-DF2": -4.38, "r²SCAN+rVV10": -4.72, "optB88-vdW": -4.67, "RPBE": -2.5, "range": "2.22 eV, 55% of their mean size (0.34 eV without RPBE)", "signs": "agree"}, "in_rev-vdW-DF2": {"bonded": "Mo to 2 Mo and 2 Si; Cl to 1 Mo (×2); Cl to 1 Si; O to 1 Si", "bonds_to_the_slab_Å": {"Mo1–Si(s)": [2.72, 2.76], "Mo1–Mo(s)": [2.75, 2.78], "Cl2–Mo(s)": [2.55], "Cl3–Mo(s)": [2.56], "Cl4–Si(s)": [2.28], "O6–Si(s)": [1.76]}, "own_bonds_Å": {"Mo1–Cl2": 2.41, "Mo1–Cl3": 2.4, "Mo1–Cl4": 2.5, "Mo1–Cl5": 2.37, "Mo1–O6": 2.19, "O6–H7": 0.98}, "bader_charge_e": -1.67, "bader_charges_e": {"Mo1": 1.27, "Cl2": -0.51, "Cl3": -0.53, "Cl4": -0.61, "Cl5": -0.53, "O6": -1.33, "H7": 0.59}, "work_function_eV": {"clean": 4.7, "with_it": 5.47}, "d_band_centre_of_the_bonded_atoms_when_clean_eV": -0.28, "moment_of_the_cell_μB": 0.64, "largest_move_of_a_slab_atom_Å": 0.16, "poses_and_their_eV_above_it_on_the_structures_mesh": [["Mo to 2 Mo and 2 Si; Cl to 1 Mo (×2); Cl to 1 Si; O to 1 Si", 0.0], ["Mo to 2 Mo and 2 Si; Cl to 1 Mo (×2); Cl to 1 Mo and 1 Si; O to 1 Si", 0.12], ["Mo to 2 Mo and 1 Si; Cl to 1 Si; Cl to 1 Mo (×2); O to 1 Mo and 1 Si", 0.17], ["Mo to 2 Mo and 2 Si; Cl to 1 Mo and 1 Si; Cl to 1 Mo (×2); O to 1 Si", 0.18]], "structure_Å": "Mo1 0.00 0.00 1.83; Cl2 -2.37 -0.40 1.95; Cl3 2.36 0.46 1.95; Cl4 0.25 -2.44 2.31; Cl5 -0.03 0.33 4.18; O6 -0.22 2.18 1.82; H7 0.46 2.59 2.39; Mo(s) -1.54 -0.13 -0.44; Mo(s) 1.57 0.14 -0.46; Si(s) 0.10 -2.07 0.07; Si(s) -0.05 2.12 0.07"}, "run_times": ["a search for a fragment's poses with the learned potential PET-MAD (79 atoms): 682 s on 16 vCPUs (AMD EPYC).", "relaxations with a learned potential, and not DFT (79 atoms): 27 s on one shared H100.", "rev-vdW-DF2 relaxation of a slab, 6 runs (72 to 79 atoms): 31 to 386 s each on 16 vCPUs (AMD EPYC).", "rev-vdW-DF2 single point on a slab, with a search for lower electronic states, 3 runs (72 to 79 atoms): 15 to 596 s each on 16 vCPUs (AMD EPYC, Intel Xeon).", "r²SCAN+rVV10 single point on a slab, with a search for lower electronic states, 2 runs (72 to 79 atoms): 108 to 645 s each on 16 vCPUs (AMD EPYC).", "optB88-vdW single point on a slab, with a search for lower electronic states, 2 runs (72 to 79 atoms): 43 to 420 s each on 16 vCPUs (AMD EPYC).", "RPBE single point on a slab, with a search for lower electronic states, 2 runs (72 to 79 atoms): 35 to 279 s each on 16 vCPUs (AMD EPYC).", "rev-vdW-DF2 force constants of an adsorbate by finite differences in the DFT code, 2 runs (79 atoms): 704 to 932 s each on 16 vCPUs (AMD EPYC)."]}